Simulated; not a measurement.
{"formula": "Sr2Rh2Ga", "space_group": "Immm", "property": "Bader charges", "method": {"name": "r²SCAN, with Bader's analysis of the density", "program": "our DFT code", "known_error": "In our tests on over 100 crystals, our DFT code's and VASP's mean charges of an element differed by 0.01 e in the median, and by about 0.3 e at most, in perchlorates, where our DFT code's match a calculation with all the electrons."}, "notes": ["A Bader charge is not an oxidation state: in a salt it's usually smaller, and in an alloy it also counts how the atoms share the space.", "Our own script averages the atoms' charges, and gives any maximum of the density on a bond between two like atoms of a non-metal or metalloid to those atoms.", "Electrons between the atoms, as in an electride, count as an atom's unless the density has a maximum there."], "structure": {"cell": {"a": 4.049, "b": 6.014, "c": 9.401}, "sites": [["Sr", "4i", 0, 0, 0.3035], ["Rh", "4g", 0, 0.2448, 0], ["Ga", "2b", 0, 0.5, 0.5]], "relaxed_in": "r²SCAN", "starting_structure": "a calculated one from the Alexandria database"}, "values": {"mean_charges_e": {"Sr": 1.26, "Rh": -1.25, "Ga": -0.02}, "mean_basin_volumes_Å3": {"Sr": 19.6, "Rh": 27.5, "Ga": 20.3}}, "ground_state": {"method": "r²SCAN", "program": "our DFT code", "energy_above_hull_meV_per_atom": 8, "magnetic_order": "none"}, "notes_on_the_results": {"notes": ["The remaining notes are on the crystal's structure and ground state.", "The crystal lies 8 meV per atom above another structure of this formula, one from OQMD in space group C2/c."]}, "run_times": {"this_property": ["Our DFT code, r²SCAN single point with Bader charges (5 atoms, 768 k-points): 18 s on 4 vCPUs (AMD EPYC)."]}}